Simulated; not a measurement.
{"formula": "NaLi2LaP2", "space_group": "P-3m1", "property": "relaxed structure and formation energy", "method": {"name": "r²SCAN", "program": "dft", "known_error": "On compounds other than oxides and halides in our tests, it missed measured formation enthalpies by 0.06 eV per atom and volumes by 1.6% on average. Its competing phases and elements may have used any of our builds. Put on one zero, their energies agreed within 0.13 meV per atom in nine of ten, but about one magnetic run in fifty ended in another state."}, "notes": ["A learned potential took the relaxation's first steps, and DFT finished it. No distortion of lower symmetry was looked for, except any that an order of spins or orbitals brings, so the crystal may be unstable against one.", "The hull is built from a list of measured and predicted phases of these elements, in the same method. Most of those were relaxed by a learned potential and then loosely by DFT, which in a few left the potential's cell as it was.", "Our list of phases has no other structure of this formula, so none was compared."], "values": {"formation_energy_eV_per_atom": -1.092, "energy_above_hull_meV_per_atom": 0, "cohesive_energy_eV_per_atom": 3.58, "band_gap_eV": 1.05, "gap_is_direct": false, "least_direct_gap_eV": 1.47, "density_g_per_cm3": 3.43, "volume_Å3_per_atom": 19.18, "magnetic_order": "none", "dimensions_of_bonding": 3, "is_polar": false, "nearest_neighbours_Å": {"Li–P": 2.58, "Na–Li": 2.73, "La–P": 3.07}, "neighbours": {"Na": "6 Li at 2.73 Å and 6 P at 3.06 Å", "Li": "4 P (3 at 2.58 and 1 at 2.86 Å), 3 Na at 2.73 Å, 3 Li at 3.33 Å and 3 La at 3.50 Å [LiP₄ tetrahedron, uneven bonds, angles 105 to 114°]", "La": "6 P at 3.07 Å and 6 Li at 3.50 Å [LaP₆ octahedron]", "P": "4 Li (3 at 2.58 and 1 at 2.86 Å), 3 Na at 3.06 Å and 3 La at 3.07 Å"}, "shortest_distances_of_other_pairs_Å": {"Na–La": 3.55}, "lowest_mixture_of_other_formulas": [{"formula": "Li3LaP2", "space_group": "P-3m1", "share_of_atoms": 0.667, "formation_energy_eV_per_atom": -1.157, "structure_is_from": "the Materials Project"}, {"formula": "Na3P", "space_group": "P6_3/mmc", "share_of_atoms": 0.222, "formation_energy_eV_per_atom": -0.469, "structure_is_from": "the Materials Project"}, {"formula": "LaP", "space_group": "Fm-3m", "share_of_atoms": 0.111, "formation_energy_eV_per_atom": -1.823, "structure_is_from": "the Materials Project"}], "energy_above_that_mixture_meV_per_atom": -14}, "structure": {"cell": {"a": 4.325, "c": 7.103}, "sites": [["Na", "1a", 0, 0, 0], ["Li", "2d", "1/3", "2/3", 0.1545], ["La", "1b", 0, 0, 0.5], ["P", "2d", "1/3", "2/3", 0.7521]], "relaxed_in": "r²SCAN", "before_relaxation": {"source": "a calculated one from the Alexandria database", "space_group": "P-3m1", "cell": {"a": 4.33, "c": 7.104}, "sites": [["Na", "1a", 0, 0, 0], ["Li", "2d", "1/3", "2/3", 0.1577], ["La", "1b", 0, 0, 0.5], ["P", "2d", "1/3", "2/3", 0.7497]]}}, "notes_on_the_results": {"notes": ["Through its 6 P, Na shares faces with 6 Li and 2 La, edges with 6 Na, and corners with 6 Li and 12 La. Through its 4 P, Li shares faces with 3 Na, edges with 3 Li and 3 La, and corners with 3 Na, 6 Li (Li–P–Li 114°) and 6 La. Through its 6 P, La shares faces with 2 Na, edges with 6 Li and 6 La, and corners with 12 Na and 12 Li.", "The formation energy is relative to bcc Na, bcc Li, double hcp La and black P (measured enthalpies usually start from red P or else from white P, which lies higher).", "The relaxed crystal is itself among the listed phases, one from Alexandria.", "No moments survive from a start with parallel spins.", "The band gap is indirect, from Γ to L. The least direct gap lies at L.", "At its size, the gap in r²SCAN is typically 20 to 40% too narrow, by our tests, and can be under half the real one."]}, "run_times": {"relaxation_and_ground_state": ["The learned potential PET-MAD, first guess at the structure, which DFT may not use (6 atoms): 12 s on 4 vCPUs (Intel Xeon).", "r²SCAN single point, 2 runs (6 atoms): 7 s (108 k-points, spin-polarised) and 11 s (450 k-points) on 4 vCPUs.", "r²SCAN relaxation (6 atoms, 108 k-points, 6 steps): 8 s on 4 vCPUs (Intel Xeon).", "r²SCAN single point with band energies, 2 runs (6 atoms, 108 k-points): 5 s (bands at 33 k-points) and 7 s (bands at 69 k-points) on 4 vCPUs (Intel Xeon).", "Together these used 3.3 vCPU-minutes."]}}